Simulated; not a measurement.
{"formula": "Gd2Mo3O12", "space_group": "Pba2", "property": "spontaneous polarisation and its reversal", "method": {"name": "r²SCAN, by the Berry phase along a path from a relaxed non-polar structure, at 0 K", "program": "The DFT code, with our own scripts for that structure, the path, the branch and the barrier", "known_error": "No measurement tests this route's polarisation, but those of 22 ferroelectric phases were typically 28% from the measured ones in our tests."}, "notes": ["The reference was relaxed with its symmetry held, and is given with its own axes, origin and order of sites.", "Of six far references that were found, DFT was given only the one that a learned potential, PET-OMat, chose after relaxing each itself. No value here is the potential's.", "References were sought only in the crystal's primitive cell. An antipolar order that needs a larger cell wasn't tried, and could lie far lower, even below the crystal.", "The search can miss a real ferroelectric, as in our tests it did NaNO₂, which reverses by turning its groups.", "The remaining notes are on the crystal's structure and ground state.", "A real form can lie above another if it is made at high pressure or temperature. DFT can also misrank two forms, as r²SCAN puts rutile above anatase, and hcp Co above bcc.", "In a wide-gap oxide of Ti, V, Nb, Ta, Mo or W, the gap in r²SCAN is typically 0 to 15% below the measured edge of absorption, by our tests.", "r²SCAN can choose the wrong magnetic order, or give one to a crystal that really has none."], "caution": "Some of these results are doubtful; see the notes after them.", "structure": {"cell": {"a": 10.443, "b": 10.404, "c": 10.712}, "sites": [["Gd", "4c", 0.0049, 0.1889, 0], ["Gd", "4c", 0.1886, 0.4924, 0.4744], ["Mo", "4c", 0.0123, 0.2056, 0.3808], ["Mo", "4c", 0.2069, 0.5031, 0.0944], ["Mo", "4c", 0.2426, 0.7419, 0.7376], ["O", "4c", 0.0058, 0.6288, 0.4261], ["O", "4c", 0.0108, 0.1924, 0.2178], ["O", "4c", 0.117, 0.384, 0.0178], ["O", "4c", 0.125, 0.8165, 0.8308], ["O", "4c", 0.1282, 0.9934, 0.0464], ["O", "4c", 0.1121, 0.8859, 0.4461], ["O", "4c", 0.1442, 0.1696, 0.8371], ["O", "4c", 0.1544, 0.6587, 0.057], ["O", "4c", 0.1644, 0.1568, 0.4323], ["O", "4c", 0.1709, 0.623, 0.6439], ["O", "4c", 0.1822, 0.3548, 0.6393], ["O", "4c", 0.1959, 0.4775, 0.2559]], "relaxed_in": "r²SCAN", "starting_structure": "a measured one from the Crystallography Open Database"}, "values": {"spontaneous_polarisation_μC_per_cm2": null, "switching_barrier_upper_bound_meV_per_atom": 62.8, "polar_well_depth_upper_bound_meV_per_atom": 41.3, "ideal_switching_field_upper_bound_MV_per_cm": null, "polarisation_by_this_route_μC_per_cm2": 0, "reference_band_gap_eV": 4.3, "reference_energy_above_the_crystal_meV_per_atom": 41.3, "reference_structure": {"space_group": "P-4b2", "cell": {"a": 11.184, "c": 10.38}, "sites": [["Gd", "8i", 0.0445, 0.2428, 0.2571], ["Mo", "4g", 0.2124, 0.7124, 0], ["Mo", "8i", 0.0263, 0.2308, 0.6407], ["O", "8i", 0.0375, 0.27, 0.4771], ["O", "8i", 0.0833, 0.3506, 0.7345], ["O", "8i", 0.0995, 0.8928, 0.3233], ["O", "8i", 0.1021, 0.6957, 0.1203], ["O", "8i", 0.1248, 0.7967, 0.678], ["O", "8i", 0.1442, 0.1986, 0.0694]]}}, "ground_state": {"method": "r²SCAN", "program": "dft", "energy_above_hull_meV_per_atom": 9, "magnetic_order": "antiferromagnetic", "kind_of_order_is_decided_in_this_method": false}, "notes_on_the_results": {"notes": ["The polarisation is given as this route's and not as the crystal's, since only long routes were found, and those can differ widely in the charge that they carry.", "The polarisation by this route is under 0.3 μC/cm², which the calculation doesn't resolve, and is given as 0. The polarisation by this route is the change from the reference, a non-polar structure halfway to the reversed crystal, on the one branch that the Berry phase follows over 11 points of a path from there to the crystal, which are interpolated and not relaxed. It is the charge that this route carries, and one that moves other atoms, or turns whole molecules, can give another size or the opposite sign.", "The path has a hump, 44% of the way from the crystal to the reference. It may be far smaller or absent on a better path, and another route could be easier. Without the hump, the barrier would be the reference's own height.", "No switching field is given, since the polarisation is under 1 μC/cm².", "The path has a gap at every point that was calculated.", "The search found only far references, which take a large shear, or a shift of over 1.2 Å for some atom or 0.56 Å as a root mean square. A real crystal may well not switch by so long a route.", "The remaining notes are on the crystal's structure and ground state.", "The crystal lies 9 meV per atom above another structure of this formula, a measured one (COD 4002087) in space group C2/c.", "The magnetic order is undecided, since the lowest states are too close to rank with confidence."]}, "run_times": {"this_property": ["The learned potential PET-OMat, screening of polarisation-switching paths (68 atoms, 6 paths): 94 s on 4 vCPUs (Intel Xeon).", "r²SCAN relaxation, 2 runs (68 atoms, spin-polarised): 45 s (8 k-points, 2 steps) and 5.8 min (3×3×3 k-mesh, 10 steps) on 16 vCPUs (AMD EPYC).", "r²SCAN single point (68 atoms, 36 k-points, spin-polarised): 2.5 min on 16 vCPUs (AMD EPYC).", "r²SCAN single point with band energies, 2 runs (68 atoms, 36 k-points, spin-polarised): 3.9 min (bands at 21 k-points) and 5.0 min (bands at 48 k-points) on 16 vCPUs (AMD EPYC).", "r²SCAN single point with Berry-phase polarisation, 11 runs (68 atoms, 3×3×3 k-mesh, spin-polarised): 2.0 to 3.8 min each on 16 vCPUs (AMD EPYC), summing to 27 min.", "Together these used 12 vCPU-hours."]}}